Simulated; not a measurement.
{"step": "Br2* → 2 Br*", "face": "hexagonal MoSi₂(10-11)", "about": "Part of a network of reactions for the thermal atomic layer deposition of MoSi2 on itself. The slab was cut from the crystal at rev-vdW-DF2's lattice (a = 4.612, c = 6.600 Å), and is 6.8 Å thick, with its lowest 45% of atoms held and Si outermost. In rev-vdW-DF2 it had the lowest surface energy, by only 0.7%, of 24 endings of 6 low-index faces that aren't polar, each in its smallest cell, at chemical potentials midway between those of the film's equilibria with its two neighbouring solids. In rev-vdW-DF2's tests of this slab with Cl, CO and an adatom, a finer k-mesh than the energies' moved an energy of adsorption by up to 0.02 eV (1.5%), a wider cell (where the site was the same) by 0.02 eV (1.3%), and more held layers by 0.03 eV (2.0%), where the percentages are of those energies' mean size. The solid MoSi2 of a cycle's reactions is the usual form, against which this one's static energy is +0.028 eV an atom in rev-vdW-DF2. The film is taken to be this form of the crystal, though it may grow in another, or be amorphous.", "method": "Plane-wave PAW DFT in our DFT code. rev-vdW-DF2 made the structures and vibrations, from starts that learned potentials proposed, and r²SCAN+rVV10, optB88-vdW and RPBE are single points on those structures. optB88-vdW is close kin to rev-vdW-DF2, so their agreement shows little, and RPBE has no dispersion, so it binds large fragments too weakly. A star marks what is adsorbed. Each fragment is alone in its cell on a clean face, where a film that grows is crowded and rough. Energies are electronic, with no zero-point energy unless they say so. The slab is Mo18Si42, with its lowest 27 atoms held, in a cell of 1.07 nm² by 25 Å, with a dipole correction. Its k-mesh is 2×2 shifted for structures and 3×3 for energies, which are extrapolated from a Gaussian smearing of 0.2 eV. Each energy had a search for lower electronic states. rev-vdW-DF2's also tested for a magnet, and the other methods have spin only where it found one. Wavenumbers are with the slab held still, so by the reduced mass the stretch of a bond to one of its atoms is too low, by up to about half where that atom is much the lighter. Reactants and products are each at their lowest found, and apart, from runs that aren't among those timed here. Free molecules and solids were relaxed in rev-vdW-DF2 too, in cells and meshes of their own, and each method has one cutoff for them and the slab. Atoms count as bonded within 1.22 times the sum of their covalent radii plus 0.1 Å, and hollows of different stacking aren't told apart.", "search": "The learned potential PET-MAD began 18 scans and 40 guesses with the bonds half made, and refined the lowest, which it also tried at 24 other places. Another learned potential climbed from 32 copies of the lowest tops. DFT tried 2 of the lowest paths, and a lower one may exist. Moves between sites and conformers are taken to be faster than the step. One calculator jumped between all these structures, which is the likely cause of any warning on its trajectory's energy.", "known_errors": ["Against 15 barriers of small molecules on Ru, Rh, Ir and NiAl, derived from measurements (three are those of functionals that match molecular beams, one of them RPBE), the mean absolute error was 0.41 eV (46% of the mean size) in rev-vdW-DF2, 0.50 (55%) in r²SCAN+rVV10, 0.35 (39%) in optB88-vdW and 0.16 (18%) in RPBE. On average rev-vdW-DF2 put the 7 from the gas 0.56 eV (77%) too low, the 5 splittings on the surface 0.29 eV (31%) too low and the 3 recombinations 0.28 eV (22%) too high. In rev-vdW-DF2, 29 differences between them of over 0.2 eV (0.87 on average) were 58% off, and 86% had the right sign. So rev-vdW-DF2 missed our pass mark (0.2 eV and 25%, with differences under 50% off and 85% right in sign). RPBE met it. Trends between faces are barely tested. No measured case had a halogen, a precursor or a large ligand, or was on Mo or a silicide.", "A random 162 steps were searched again on PET-MAD alone, about three times as hard and from another seed. In rev-vdW-DF2 its top was over 0.1 eV lower (about 14% of a typical barrier) in 24, and that much higher in 11. Only 10 of the lower ones were converged saddles that lead to the products, and those were at most 0.5 eV lower.", "As a test of the program alone, VASP made r²SCAN+rVV10 single points on the same structures for 1099 steps of smaller fragments without spin. Its barriers differed from our DFT code's by a mean 0.004 eV (0.6% of their mean size), and by at most 0.03."], "outcome": "On the lowest proposed path DFT found no saddle, and its start relaxed straight to the products. The top is no stationary point: DFT relaxed it with its reacting coordinates held where PET-MAD's path was highest, and with springs on any other bond within the adsorbate that was about to part.", "top_above_the_free_molecule_eV": {"rev-vdW-DF2": -0.96, "r²SCAN+rVV10": -0.98, "optB88-vdW": -1.0, "RPBE": -0.6, "range": "0.40 eV, 45% of their mean size (0.04 eV without RPBE)", "signs": "agree"}, "rates": {"about": "By transition-state theory, at kT/h over the highest in free energy of the top and the two sides, with no tunnelling, diffusion or count of equivalent paths. Where two fragments meet, a constant is per site, and is to be multiplied by both coverages. The adsorbate's atoms vibrate harmonically on a rigid slab, with imaginary modes and those under 50 cm⁻¹ raised to that, which understates the entropy of what is loosely bound.", "°C": [200, 300, 400], "backward": {"rev-vdW-DF2_zero_point_change_to_the_top_eV": -0.02, "rev-vdW-DF2_prefactor_over_the_top_at_300_°C_per_s": "2.1e+13", "log10_rate_constant_per_s": {"rev-vdW-DF2": [-16.5, -11.3, -7.6], "r²SCAN+rVV10": [-21.2, -15.2, -10.9], "optB88-vdW": [-16.4, -11.2, -7.5], "RPBE": [-10.2, -6.1, -3.2], "range": [11.0, 9.1, 7.7], "range_without_RPBE": [4.8, 4.0, 3.4]}}}, "in_rev-vdW-DF2": {"apart": {"Br*": "Br to 1 Mo and 1 Si"}, "along_the_path": {"top": {"eV_against_the_top_on_the_structures_mesh": 0.0, "parting_Br1–Br2_Å": 2.86, "bonded": "Br to 1 Si"}, "after": {"eV_against_the_top_on_the_structures_mesh": -2.11, "parting_Br1–Br2_Å": 3.77, "bonded": "Br to 1 Si (×2)"}}, "at_the_top": {"bonds_to_the_slab_Å": {"Br2–Si(s)": [2.31]}, "own_bonds_Å": {"Br1–Br2": 2.86}, "bader_charge_e": -0.73, "bader_charges_e": {"Br1": -0.33, "Br2": -0.4}, "work_function_eV": {"clean": 5.07, "with_it": 6.61}, "largest_move_of_a_slab_atom_Å": 0.21, "wavenumbers_cm-1": "5 11 30 57 71 157", "structure_Å": "Br1 0.00 0.00 4.74; Br2 -0.14 -1.15 2.12; Si(s) -0.66 -0.76 -0.10"}}, "notes": ["Br2* has no energy, as it relaxed to 2 Br*.", "No barrier was sought between the gas and its adsorbed state."], "notes_on_the_results": {"doubts": ["Br* moves an atom of the slab by 0.8 Å, so it doesn't simply lie on the face as that was cut."]}, "run_times": ["a search for a fragment's poses with the learned potential PET-MAD (62 atoms): 126 s on 16 vCPUs (Intel Xeon).", "a search for a step's saddles with the learned potential PET-MAD (62 atoms): 1,693 s on 16 vCPUs (Intel Xeon).", "rev-vdW-DF2 search for a saddle and its ends in our DFT code, with the learned potential PET-MAD choosing the steps (62 atoms): 930 s on 16 vCPUs (AMD EPYC).", "rev-vdW-DF2 relaxation of a slab in our DFT code (60 atoms): 35 s on 16 vCPUs (Intel Xeon).", "rev-vdW-DF2 single point on a slab in our DFT code, with a search for lower electronic states, 3 runs (60 to 62 atoms): 21 to 408 s each on 16 vCPUs (AMD EPYC, Intel Xeon).", "r²SCAN+rVV10 single point on a slab in our DFT code, with a search for lower electronic states, 2 runs (60 to 62 atoms): 69 to 94 s each on 16 vCPUs (AMD EPYC, Intel Xeon).", "optB88-vdW single point on a slab in our DFT code, with a search for lower electronic states, 2 runs (60 to 62 atoms): 38 to 65 s each on 16 vCPUs (Intel Xeon).", "RPBE single point on a slab in our DFT code, with a search for lower electronic states, 2 runs (60 to 62 atoms): 33 to 49 s each on 16 vCPUs (Intel Xeon).", "searches for saddles and their ends with a learned potential, and not DFT (62 atoms): 25 s on one shared H100.", "rev-vdW-DF2 force constants of an adsorbate by finite differences in our DFT code (62 atoms): 91 s on 16 vCPUs (AMD EPYC)."]}